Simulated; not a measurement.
{"formula": "Ag2O(SO4)", "space_group": "C2/m", "property": "elastic stiffness", "method": {"name": "r²SCAN, from the stresses under strains of about 2% with the atoms relaxed, at 0 K", "program": "dft", "known_error": "In our tests of r²SCAN on semiconductors and insulators without moments, the bulk modulus was typically 6% from the measured one (167 crystals), and the shear modulus 4%, mostly too high (57). The strained cells have tetrahedra with Blöchl's correction."}, "notes": ["The constants are the independent ones, in Voigt's notation, with x along a and y in the plane of a and b."], "caution": "Some of these results are doubtful; see the notes after them.", "structure": {"cell": {"a": 10.129, "b": 6.877, "c": 7.872, "beta": 121.15}, "sites": [["Ag", "4e", 0.25, 0.25, 0], ["Ag", "4i", 0.0937, 0, 0.2502], ["S", "4i", 0.4276, 0, 0.702], ["O", "4i", 0.1428, 0, 0.9879], ["O", "4i", 0.3382, 0, 0.7987], ["O", "4i", 0.3315, 0, 0.4847], ["O", "8j", 0.0285, 0.3211, 0.7579]], "relaxed_in": "r²SCAN", "starting_structure": "a calculated one from the Open Quantum Materials Database"}, "values": {"bulk_modulus_GPa": null, "shear_modulus_GPa": null, "young_modulus_GPa": null, "poisson_ratio": null, "elastically_stable": null, "elastic_constants_GPa": {"C11": 81.6, "C12": 46.9, "C13": 71.9, "C22": 109, "C23": 53.7, "C33": 82.6, "C44": 7.2, "C55": 44.3, "C66": 10.4, "C15": 37.4, "C25": 25.4, "C35": 44.1, "C46": 8.3}, "density_g_per_cm3": 4.64}, "ground_state": {"method": "r²SCAN", "program": "dft", "energy_above_hull_meV_per_atom": 89, "magnetic_order": "none"}, "notes_on_the_results": {"notes": ["Hill's mean would give a bulk modulus of 52.6 GPa and a shear modulus of 10.3 GPa. Those may be far off, and don't count as results, since a strain in the proportions ε₄ = 1, ε₆ = −0.8 costs too little to tell whether the crystal is mechanically stable.", "A strain moves atoms by up to 0.08 Å, so a constant may depend on the strain's size. In one such metal, a shear constant was two fifths lower at a third of the strain, and in another it hardly changed.", "The remaining notes are on the crystal's structure and ground state.", "In r²SCAN, a gap as narrow as this crystal's is often half the real one, or less."]}, "run_times": {"this_property": ["r²SCAN relaxation in a fixed cell for the elastic constants, 9 runs (16 atoms, 11×11×11 k-mesh): from 20 s to 93 s (both of those: 8 steps) on 16 vCPUs, summing to 8.4 min.", "r²SCAN single point for the elastic constants (16 atoms, 11×11×11 k-mesh): 18 s on 16 vCPUs (AMD EPYC).", "Together these used 2.3 vCPU-hours."]}}